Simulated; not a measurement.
{"step": "Al(CH3CH(CH2)CH3)(CH2CHCH2)* → Al(CH2CHCH2)* + CH3CH(CH2)CH3*", "abbreviations": {"CH3CH(CH2)CH3": "isobutyl, C4H9"}, "face": "RhAl(110)", "about": "Part of a network of reactions for the thermal atomic layer deposition of RhAl on itself. The slab was cut from the crystal at rev-vdW-DF2's lattice (a = 2.990 Å), and is 6.4 Å thick, with its lowest 50% of atoms held and Al and Rh outermost. In rev-vdW-DF2 it had the lowest surface energy of 8 endings of 5 low-index faces that aren't polar, each in its smallest cell, at chemical potentials midway between those of the film's equilibria with its two neighbouring solids. In rev-vdW-DF2's tests of this slab with Cl, CO and an adatom, a finer k-mesh than the energies' moved an energy of adsorption by up to 0.04 eV (2.3%), a wider cell (where the site was the same) by 0.009 eV (0.5%), and more held layers by 0.06 eV (3.7%), where the percentages are of those energies' mean size.", "method": "Plane-wave PAW DFT in our DFT code. rev-vdW-DF2 made the structures and vibrations, from starts that learned potentials proposed, and r²SCAN+rVV10, optB88-vdW and RPBE are single points on those structures. optB88-vdW is close kin to rev-vdW-DF2, so their agreement shows little, and RPBE has no dispersion, so it binds large fragments too weakly. A star marks what is adsorbed. Each fragment is alone in its cell on a clean face, where a film that grows is crowded and rough. Energies are electronic, with no zero-point energy unless they say so. The slab is Al32Rh32, with its lowest 32 atoms held, in a cell of 1.01 nm² by 25 Å, with a dipole correction. Its k-mesh is 2×2 shifted for structures and 3×3 for energies, which are extrapolated from a Gaussian smearing of 0.2 eV. Each energy had a search for lower electronic states. rev-vdW-DF2's also tested for a magnet, and the other methods have spin only where it found one. Wavenumbers are with the slab held still, so by the reduced mass the stretch of a bond to one of its atoms is too low, by up to about half where that atom is much the lighter. Reactants and products are each at their lowest found, and apart, from runs that aren't among those timed here. Atoms count as bonded within 1.22 times the sum of their covalent radii plus 0.1 Å, and hollows of different stacking aren't told apart.", "search": "The learned potential PET-MAD began 18 scans and 40 guesses with the bonds half made, and refined the lowest, which it also tried at 24 other places. Another learned potential climbed from 32 copies of the lowest tops. DFT tried 2 of the lowest paths, and a lower one may exist. Moves between sites and conformers are taken to be faster than the step. One calculator jumped between all these structures, which is the likely cause of any warning on its trajectory's energy.", "known_errors": ["Against 15 barriers of small molecules on Ru, Rh, Ir and NiAl, derived from measurements (three are those of functionals that match molecular beams, one of them RPBE), the mean absolute error was 0.41 eV (46% of the mean size) in rev-vdW-DF2, 0.50 (55%) in r²SCAN+rVV10, 0.35 (39%) in optB88-vdW and 0.16 (18%) in RPBE. On average rev-vdW-DF2 put the 7 from the gas 0.56 eV (77%) too low, the 5 splittings on the surface 0.29 eV (31%) too low and the 3 recombinations 0.28 eV (22%) too high. In rev-vdW-DF2, 29 differences between them of over 0.2 eV (0.87 on average) were 58% off, and 86% had the right sign. So rev-vdW-DF2 missed our pass mark (0.2 eV and 25%, with differences under 50% off and 85% right in sign). RPBE met it. Trends between faces are barely tested. No measured case had a halogen, a precursor or a large ligand, or was on Mo or a silicide.", "In all 26 whole reactions that were checked against tabulated enthalpies (of metal halides, carbonyls and RuO₄), all four methods put the way from the gaseous precursor to the film too far uphill, by a mean 1.6 to 1.9 eV a molecule (47% to 57% of the mean size). Their spread doesn't show this error, and how it's shared among the steps is unknown.", "A random 162 steps were searched again on PET-MAD alone, about three times as hard and from another seed. In rev-vdW-DF2 its top was over 0.1 eV lower (about 14% of a typical barrier) in 24, and that much higher in 11. Only 10 of the lower ones were converged saddles that lead to the products, and those were at most 0.5 eV lower.", "As a test of the program alone, VASP made r²SCAN+rVV10 single points on the same structures for 1099 steps of smaller fragments without spin. Its barriers differed from our DFT code's by a mean 0.004 eV (0.6% of their mean size), and by at most 0.03."], "outcome": "The top is a saddle that was converged on DFT's forces, with a negative curvature along its mode. DFT relaxations from its two sides gave the structures before and after it. Those could stop at 0.05 eV/Å, so either may be a shelf and no true minimum.", "top_above_the_reactants_eV": {"rev-vdW-DF2": 0.85, "r²SCAN+rVV10": 0.83, "optB88-vdW": 0.84, "RPBE": 0.95, "range": "0.12 eV, 14% of their mean size (0.02 eV without RPBE)"}, "reaction_energy_eV": {"rev-vdW-DF2": 0.47, "r²SCAN+rVV10": 0.46, "optB88-vdW": 0.5, "RPBE": 0.37, "range": "0.13 eV, 29% of their mean size (0.04 eV without RPBE)", "signs": "agree"}, "rates": {"about": "By transition-state theory, at kT/h over the highest in free energy of the top and the two sides, with no tunnelling, diffusion or count of equivalent paths. Where two fragments meet, a constant is per site, and is to be multiplied by both coverages. The adsorbate's atoms vibrate harmonically on a rigid slab, with imaginary modes and those under 50 cm⁻¹ raised to that, which understates the entropy of what is loosely bound.", "°C": [200, 300, 400], "forward": {"rev-vdW-DF2_zero_point_change_to_the_top_eV": -0.06, "rev-vdW-DF2_prefactor_over_the_top_at_300_°C_per_s": "4.6e+12", "log10_rate_constant_per_s": {"rev-vdW-DF2": [4.2, 5.7, 6.8], "r²SCAN+rVV10": [4.4, 5.9, 6.9], "optB88-vdW": [4.4, 5.9, 6.9], "RPBE": [3.1, 4.8, 6.0], "range": [1.3, 1.1, 0.9], "range_without_RPBE": [0.2, 0.2, 0.1]}}, "backward": {"rev-vdW-DF2_zero_point_change_to_the_top_eV": -0.05, "rev-vdW-DF2_prefactor_over_the_top_at_300_°C_per_s": "1.1e+12", "log10_rate_constant_per_s": {"rev-vdW-DF2": [8.4, 9.1, 9.5], "r²SCAN+rVV10": [8.6, 9.2, 9.6], "optB88-vdW": [8.9, 9.5, 9.9], "RPBE": [6.3, 7.3, 8.0], "range": [2.6, 2.2, 1.9], "range_without_RPBE": [0.5, 0.4, 0.4]}}}, "in_rev-vdW-DF2": {"apart": {"Al(CH3CH(CH2)CH3)(CH2CHCH2)*": "Al to 2 Al and 2 Rh; C to 1 Rh", "Al(CH2CHCH2)*": "Al to 2 Al and 2 Rh", "CH3CH(CH2)CH3*": "C to 1 Rh"}, "along_the_path": {"before": {"eV_against_the_top_on_the_structures_mesh": -0.82, "parting_Al1–C2_Å": 2.0, "bonded": "Al to 2 Al and 2 Rh; C to 1 Rh"}, "top": {"eV_against_the_top_on_the_structures_mesh": 0.0, "parting_Al1–C2_Å": 2.72, "bonded": "Al to 2 Al and 2 Rh; C to 1 Al"}, "after": {"eV_against_the_top_on_the_structures_mesh": -0.14, "parting_Al1–C2_Å": 3.4, "bonded": "Al to 2 Al and 2 Rh; C to 1 Al and 1 Rh"}}, "at_the_top": {"bonds_to_the_slab_Å": {"Al1–Rh(s)": [2.45, 2.48], "Al1–Al(s)": [2.65, 2.97], "C2–Al(s)": [2.13]}, "own_bonds_Å": {"C2–C5": 1.54, "C5–C7": 1.53, "C5–C11": 1.53, "Al1–C15": 2.0, "C15–C18": 1.48, "C18–C20": 1.35}, "bader_charge_e": 0.4, "bader_charges_e": {"Al1": 1.8, "C2": -0.65, "C5": 0.07, "C7": 0.01, "C11": 0.02, "C15": -0.63, "C18": -0.06, "C20": -0.09}, "work_function_eV": {"clean": 5.05, "with_it": 4.33}, "d_band_centre_of_the_bonded_atoms_when_clean_eV": -1.61, "largest_move_of_a_slab_atom_Å": 0.15, "wavenumbers_cm-1": "123i 25 64 70 75 84 102 113 144 155 175 214 239 253 270 302 363 398 402 479 518 565 641 691 802 855 880 914 919 936 966 971 983 1001 1033 1120 1135 1162 1169 1229 1266 1282 1341 1345 1364 1378 1408 1425 1428 1441 1448 1589 2478 2636 2823 2913 2918 2950 2970 2982 2987 2997 3014 3029 3030 3121", "structure_Å": "Al1 0.00 0.00 1.83; C2 2.32 -1.39 2.13; H3 2.06 -0.64 2.92; H4 3.40 -1.11 1.96; C5 2.29 -2.81 2.73; H6 2.34 -3.55 1.87; C7 0.98 -3.09 3.46; H8 0.10 -2.89 2.83; H9 0.93 -4.14 3.79; H10 0.91 -2.45 4.36; C11 3.49 -3.10 3.62; H12 3.48 -4.14 3.99; H13 3.49 -2.42 4.49; H14 4.44 -2.95 3.07; C15 -0.48 0.46 3.71; H16 0.31 1.12 4.10; H17 -0.55 -0.44 4.34; C18 -1.78 1.15 3.53; H19 -2.66 0.50 3.52; C20 -1.94 2.46 3.27; H21 -2.93 2.88 3.09; H22 -1.09 3.15 3.26; Al(s) 1.62 -1.23 0.13; Al(s) -1.92 1.29 -0.03; Rh(s) 0.69 1.26 -0.16; Rh(s) -1.01 -1.15 -0.12"}}, "run_times": ["a search for a fragment's poses with the learned potential PET-MAD (86 atoms): 1,501 s on 16 vCPUs (Intel Xeon).", "a search for a step's saddles with the learned potential PET-MAD (86 atoms): 1,050 s on 16 vCPUs (AMD EPYC).", "rev-vdW-DF2 search for a saddle and its ends in our DFT code, with the learned potential PET-MAD choosing the steps (86 atoms): 470 s on 16 vCPUs (AMD EPYC).", "rev-vdW-DF2 relaxation of a slab in our DFT code (64 atoms): 21 s on 16 vCPUs (AMD EPYC).", "rev-vdW-DF2 single point on a slab in our DFT code, with a search for lower electronic states, 3 runs (64 to 86 atoms): 12 to 205 s each on 16 vCPUs (AMD EPYC).", "r²SCAN+rVV10 single point on a slab in our DFT code, with a search for lower electronic states, 2 runs (64 to 86 atoms): 72 to 89 s each on 16 vCPUs (AMD EPYC).", "optB88-vdW single point on a slab in our DFT code, with a search for lower electronic states, 2 runs (64 to 86 atoms): 21 to 32 s each on 16 vCPUs (AMD EPYC).", "RPBE single point on a slab in our DFT code, with a search for lower electronic states, 2 runs (64 to 86 atoms): 18 to 32 s each on 16 vCPUs (AMD EPYC).", "searches for saddles and their ends with a learned potential, and not DFT (86 atoms): 26 s on one shared H100.", "rev-vdW-DF2 force constants of an adsorbate by finite differences in our DFT code, 4 runs (86 atoms): 297 to 556 s each on 16 vCPUs (AMD EPYC, Intel Xeon)."]}